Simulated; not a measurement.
{"material": "amorphous SiO₂/largely crystalline HfO₂ with an oxide layer of 75% Ge and 25% Al", "family": "dipole layers between amorphous silica and largely crystalline hafnia", "design": {"dopant": "Ge", "codopant": "Al", "share": 25}, "added_cations_1e14_per_cm2": {"Al": 1.81, "Ge": 5.44}, "method": "Learned potentials made this structure. NEP89 quenched the two films, and PET-MAD relaxed them, and then, with every mass set to 25 u, melted the middle of the stack at 5000 K, held it at 3200 K for 4.5 ps, cooled it to 1400 K in 9 ps and then to 100 K, and relaxed it. r²SCAN at 500 eV (PAW, Γ point, dipole correction) then relaxed it for up to 12 steps, towards 0.12 eV/Å. Atoms tagged 0 stayed where the potentials put them, and those tagged 2 moved as one body. The undoped stacks' and crystalline oxides' values were calculated beforehand in the DFT code, with the same PAW files. A threshold shift is the vacuum step of a blank, which is the same stack with a layer of HfO₂, less this stack's.", "check_against_measurements": "This method missed its check: for six elements, differences between mean shifts were 0.32 V off, where 0.25 was allowed and predicting no change gives 0.44. That supports a large change's direction, and not its size. The other quantities are unchecked. Measured with Al alone, in other stacks: +40 mV for each 10¹⁴/cm² (Suarez-Segovia et al., IEEE Electron Device Letters), and +0.12 V for 0.56 nm of its oxide (Zheng et al., IEEE Transactions on Electron Devices, 2022). No measured shift was compared for Ge.", "limits": "There is no silicon channel, gate metal or fixed charge, and the layer was put at the interface by hand. The potentials have no explicit long-range electrostatics. PET-MAD's energies favour large dipoles more than r²SCAN's do, so it probably exaggerates differences between layers. The slab's free faces can set its gap. The melt's height is fixed by an assumed volume for each oxide, which the added thickness mostly repeats.", "note": "This is one small glass. Its step scatters from glass to glass by 0.6 to 1.2 V, depending on the layer, so only the mean of many is a prediction. A state's shares are as the DFT code divides it among the atoms, and another division would give other shares.", "zero_of_the_shifts": "The blank only adds HfO₂ to HfO₂, which should shift nothing, yet its vacuum step lies 0.26 ± 0.05 V from that of the stack with no layer, for an unknown cause. So the zero of these shifts is unsure by about that much, and those from the blank were mostly more negative than the measured ones.", "threshold_shift_of_all_cells_V": {"mean": 0.017, "standard_error": 0.077, "cells": 126, "mean_from_the_stack_with_no_layer": 0.277}, "r2SCAN": {"vacuum_step_hafnia_less_silica_eV": -0.253, "slab_gap_eV": 3.669, "highest_filled_state_shares": {"Si": 0.0, "O": 0.96, "Hf": 0.04, "Ge": 0.0, "Al": 0.0}, "lowest_empty_state_shares": {"Si": 0.04, "O": 0.58, "Hf": 0.13, "Ge": 0.24, "Al": 0.0}, "threshold_shift_V": -1.275, "largest_force_left_eV_per_angstrom": 0.086, "dopants": {"Al": {"effective_coordination_number": 4.03, "oxygen_bond_angstrom": 1.782, "share_of_its_oxygens_on_Si": 0.12, "share_of_its_oxygens_on_Hf": 0.88}, "Ge": {"effective_coordination_number": 4.3, "oxygen_bond_angstrom": 1.783, "share_of_its_oxygens_on_Si": 0.5, "share_of_its_oxygens_on_Hf": 0.58}}, "Si_O_Si_bridges": 39, "oxygens_on_one_Si": 18, "O_O_bonds": 0}, "structure_from_the_learned_potentials": {"cell_angstrom": [10.5, 10.5, 29.0], "elements": "Si O O O O O O O O O Si O Si O O Si Si Si O O O O Si O O O O O Si O O Si O O O Si Si O O O O O O O O Si O Si O O Si Si Si O Si Si Si Si O O Si O O Si O O O Si O O Si O O O Hf Hf Hf O O Hf Hf O O O O Hf O O O Hf O O Hf O O O Hf O O Hf Hf Hf O Hf O O O O Hf O Hf O O O Hf Hf O O O O Hf O Hf O Hf O O O O Hf O O O O O O O Hf O O O O Hf Hf Ge Al O O O Ge O O O O O Ge O O O O Ge Ge O O O Ge Al", "tags": "10111111100010110000100100100100111111000100100010111111100011001100011121121111111122221112121212122121122122222111212221212212122211211121122211111111111111111111111", "positions_angstrom": [[5.537, 3.466, 13.46], [1.604, 3.578, 8.584], [9.101, 1.5, 9.695], [4.411, 4.247, 14.326], [8.527, 6.164, 13.077], [8.258, 9.68, 9.736], [8.828, 1.877, 12.295], [6.491, 2.218, 14.146], [5.798, 9.272, 10.384], [5.848, 6.997, 8.946], [1.526, 3.075, 7.05], [8.261, 9.441, 5.319], [9.911, 1.563, 11.098], [1.726, 1.472, 6.985], [10.014, 7.39, 11.458], [0.871, 6.725, 10.966], [8.939, 3.014, 5.966], [4.393, 4.19, 6.992], [9.164, 0.213, 7.442], [5.529, 4.785, 5.934], [4.378, 1.116, 10.306], [5.599, 0.946, 6.148], [9.341, 0.075, 5.825], [3.144, 9.332, 10.041], [7.541, 5.536, 7.504], [2.897, 3.779, 6.387], [2.5, 9.276, 12.533], [0.413, 10.182, 5.563], [8.28, 0.438, 8.763], [3.865, 6.764, 10.538], [4.138, 5.215, 8.225], [7.196, 8.347, 5.952], [0.833, 5.222, 10.426], [7.68, 8.516, 12.072], [2.637, 1.361, 12.282], [1.609, 0.128, 12.536], [2.263, 8.538, 8.869], [6.646, 4.557, 13.126], [1.435, 9.415, 7.803], [3.192, 10.084, 5.915], [8.231, 4.339, 5.262], [0.357, 0.27, 11.456], [5.116, 2.912, 7.688], [6.744, 0.899, 8.478], [7.966, 7.212, 9.898], [7.1, 5.345, 5.944], [7.702, 2.66, 6.989], [7.386, 6.855, 8.448], [3.341, 7.609, 8.098], [7.171, 6.848, 5.264], [1.444, 3.761, 10.168], [4.293, 6.62, 8.984], [5.306, 8.085, 14.357], [4.88, 0.511, 17.017], [4.567, 10.126, 9.744], [8.936, 7.625, 12.604], [7.326, 8.64, 10.506], [1.708, 10.411, 6.546], [7.702, 8.119, 7.481], [9.097, 1.572, 5.174], [3.687, 2.149, 11.36], [4.697, 7.702, 12.917], [4.488, 10.1, 8.144], [6.295, 1.896, 7.286], [1.223, 7.671, 9.7], [0.929, 0.3, 13.985], [5.653, 8.899, 5.969], [4.717, 10.113, 6.535], [10.487, 3.394, 6.476], [2.933, 3.43, 10.722], [7.169, 3.776, 17.189], [6.79, 4.744, 15.868], [4.693, 5.962, 23.826], [3.712, 6.967, 17.933], [9.798, 4.443, 19.453], [6.132, 9.465, 22.299], [10.346, 4.274, 16.011], [6.002, 5.866, 20.219], [6.373, 6.888, 14.82], [5.845, 0.525, 18.957], [5.273, 6.153, 16.656], [5.591, 2.454, 20.013], [3.488, 4.843, 16.746], [8.834, 3.841, 14.514], [2.252, 5.964, 23.775], [0.882, 2.464, 22.294], [9.944, 9.464, 23.826], [5.017, 0.715, 22.008], [0.702, 4.654, 17.852], [6.426, 0.607, 15.668], [0.944, 5.819, 20.129], [10.266, 7.714, 22.011], [7.068, 7.46, 19.57], [5.018, 7.713, 22.013], [8.82, 8.366, 18.742], [10.268, 4.215, 22.01], [2.521, 8.242, 16.732], [2.252, 2.465, 23.767], [8.89, 6.187, 19.764], [8.798, 4.213, 23.403], [6.135, 2.464, 22.304], [0.174, 0.485, 15.759], [9.944, 5.964, 23.826], [10.487, 7.679, 19.683], [0.342, 9.565, 20.218], [5.018, 4.213, 22.012], [2.293, 0.712, 21.812], [9.575, 8.444, 13.839], [0.883, 5.965, 22.3], [2.252, 9.468, 23.773], [3.546, 4.212, 23.4], [7.503, 2.467, 23.782], [7.546, 4.21, 21.819], [6.892, 2.214, 16.983], [3.03, 2.125, 19.841], [2.433, 5.509, 18.531], [7.545, 0.719, 21.819], [8.95, 2.781, 19.964], [7.544, 7.714, 21.818], [4.693, 9.463, 23.823], [3.546, 0.712, 23.398], [3.266, 2.088, 15.376], [6.132, 5.963, 22.302], [0.98, 2.32, 20.157], [3.547, 7.712, 23.401], [7.502, 9.467, 23.773], [6.148, 9.253, 19.983], [2.296, 4.216, 21.814], [4.213, 7.757, 15.575], [8.797, 7.713, 23.402], [9.946, 2.463, 23.823], [10.266, 0.713, 22.008], [2.601, 2.21, 17.996], [8.008, 0.382, 19.186], [4.693, 2.461, 23.826], [3.941, 0.44, 19.442], [2.113, 10.217, 16.563], [9.795, 1.02, 19.877], [7.503, 5.965, 23.775], [1.505, 4.477, 14.951], [1.256, 7.53, 15.443], [2.295, 7.714, 21.817], [0.882, 9.464, 22.298], [8.798, 0.714, 23.402], [3.049, 3.803, 15.367], [5.38, 4.246, 19.756], [5.988, 4.457, 18.08], [6.458, 7.18, 17.744], [9.235, 6.149, 15.613], [10.023, 7.694, 15.335], [0.163, 2.373, 16.01], [8.564, 0.891, 14.993], [4.928, 2.738, 12.186], [10.096, 0.486, 17.871], [5.808, 9.603, 14.492], [7.611, 5.438, 14.36], [9.704, 9.127, 16.339], [1.914, 6.755, 12.212], [8.711, 4.138, 17.591], [0.405, 2.806, 10.928], [8.335, 2.258, 13.905], [8.698, 9.848, 17.803], [1.268, 7.512, 18.176], [3.603, 4.242, 19.528], [7.135, 9.9, 17.051], [3.283, 7.795, 11.916], [3.222, 1.11, 16.827]]}, "structure_after_r2SCAN": {"cell_angstrom": [10.5, 10.5, 29.0], "elements": "Si O O O O O O O O O Si O Si O O Si Si Si O O O O Si O O O O O Si O O Si O O O Si Si O O O O O O O O Si O Si O O Si Si Si O Si Si Si Si O O Si O O Si O O O Si O O Si O O O Hf Hf Hf O O Hf Hf O O O O Hf O O O Hf O O Hf O O O Hf O O Hf Hf Hf O Hf O O O O Hf O Hf O O O Hf Hf O O O O Hf O Hf O Hf O O O O Hf O O O O O O O Hf O O O O Hf Hf Ge Al O O O Ge O O O O O Ge O O O O Ge Ge O O O Ge Al", "tags": "10111111100010110000100100100100111111000100100010111111100011001100011121121111111122221112121212122121122122222111212221212212122211211121122211111111111111111111111", "positions_angstrom": [[5.619, 3.218, 13.591], [1.604, 3.578, 8.584], [9.139, 1.436, 9.732], [4.525, 3.938, 14.539], [8.462, 6.027, 13.14], [8.222, 9.661, 9.725], [8.9, 1.728, 12.353], [6.562, 1.927, 14.2], [5.788, 9.215, 10.422], [5.848, 6.997, 8.946], [1.526, 3.075, 7.05], [8.261, 9.441, 5.319], [9.967, 1.463, 11.134], [1.726, 1.472, 6.985], [9.99, 7.2, 11.487], [0.888, 6.65, 10.986], [8.939, 3.014, 5.966], [4.393, 4.19, 6.992], [9.164, 0.213, 7.442], [5.529, 4.785, 5.934], [4.45, 1.077, 10.34], [5.599, 0.946, 6.148], [9.341, 0.075, 5.825], [3.106, 9.39, 10.015], [7.541, 5.536, 7.504], [2.897, 3.779, 6.387], [2.608, 9.17, 12.528], [0.413, 10.182, 5.563], [8.28, 0.438, 8.763], [3.89, 6.768, 10.564], [4.138, 5.215, 8.225], [7.196, 8.347, 5.952], [0.908, 5.156, 10.428], [7.738, 8.437, 12.093], [2.687, 1.252, 12.33], [1.676, 0.005, 12.582], [2.242, 8.544, 8.902], [6.731, 4.305, 13.274], [1.435, 9.415, 7.803], [3.192, 10.084, 5.915], [8.231, 4.339, 5.262], [0.428, 0.176, 11.496], [5.116, 2.912, 7.688], [6.744, 0.899, 8.478], [7.972, 7.188, 9.898], [7.1, 5.345, 5.944], [7.702, 2.66, 6.989], [7.386, 6.855, 8.448], [3.32, 7.602, 8.138], [7.171, 6.848, 5.264], [1.48, 3.682, 10.184], [4.293, 6.616, 8.997], [5.337, 7.79, 14.514], [5.008, 0.222, 17.157], [4.57, 10.089, 9.753], [8.933, 7.462, 12.647], [7.339, 8.609, 10.535], [1.708, 10.411, 6.546], [7.702, 8.119, 7.481], [9.097, 1.572, 5.174], [3.726, 2.06, 11.411], [4.694, 7.434, 13.072], [4.488, 10.1, 8.144], [6.295, 1.896, 7.286], [1.225, 7.656, 9.757], [1.019, 0.099, 14.05], [5.653, 8.899, 5.969], [4.717, 10.113, 6.535], [10.487, 3.394, 6.476], [2.964, 3.32, 10.734], [7.274, 3.49, 17.296], [6.907, 4.487, 16.004], [4.84, 5.584, 23.971], [3.778, 6.632, 18.075], [9.922, 4.092, 19.594], [6.279, 9.088, 22.445], [10.429, 3.976, 16.145], [6.148, 5.486, 20.361], [6.404, 6.597, 14.96], [5.959, 0.145, 19.114], [5.346, 5.836, 16.797], [5.703, 2.085, 20.141], [3.569, 4.492, 16.91], [8.92, 3.58, 14.612], [2.398, 5.586, 23.92], [1.028, 2.087, 22.44], [10.091, 9.086, 23.971], [5.164, 0.337, 22.154], [0.805, 4.304, 17.98], [6.538, 0.316, 15.786], [1.063, 5.457, 20.268], [10.413, 7.337, 22.157], [7.198, 7.09, 19.712], [5.165, 7.336, 22.158], [8.932, 8.018, 18.854], [10.414, 3.837, 22.155], [2.56, 7.906, 16.872], [2.398, 2.087, 23.913], [9.008, 5.839, 19.908], [8.944, 3.835, 23.548], [6.282, 2.086, 22.45], [0.256, 0.192, 15.847], [10.091, 5.586, 23.971], [10.587, 7.318, 19.824], [0.459, 9.192, 20.356], [5.164, 3.835, 22.157], [2.44, 0.334, 21.958], [9.649, 8.211, 13.894], [1.029, 5.587, 22.445], [2.398, 9.09, 23.918], [3.692, 3.834, 23.546], [7.649, 2.089, 23.927], [7.692, 3.832, 21.964], [7.047, 1.936, 17.017], [3.168, 1.754, 19.977], [2.541, 5.155, 18.684], [7.692, 0.342, 21.964], [9.102, 2.416, 20.067], [7.691, 7.336, 21.963], [4.839, 9.086, 23.969], [3.692, 0.335, 23.543], [3.332, 1.748, 15.507], [6.278, 5.585, 22.447], [1.123, 1.92, 20.3], [3.693, 7.335, 23.547], [7.649, 9.09, 23.918], [6.284, 8.883, 20.134], [2.442, 3.838, 21.959], [4.256, 7.447, 15.727], [8.943, 7.336, 23.547], [10.092, 2.085, 23.968], [10.413, 0.336, 22.153], [2.733, 1.849, 18.138], [8.124, 0.034, 19.316], [4.84, 2.084, 23.972], [4.061, 0.053, 19.588], [2.202, 9.885, 16.664], [9.922, 0.646, 20.021], [7.649, 5.587, 23.92], [1.597, 4.148, 15.099], [1.312, 7.224, 15.539], [2.441, 7.336, 21.963], [1.029, 9.086, 22.443], [8.944, 0.336, 23.548], [3.136, 3.464, 15.53], [5.491, 3.884, 19.894], [6.074, 4.102, 18.206], [6.525, 6.849, 17.898], [9.293, 5.87, 15.655], [10.088, 7.42, 15.379], [0.192, 2.07, 16.15], [8.661, 0.609, 15.032], [4.942, 2.636, 12.278], [10.22, 0.145, 17.99], [5.856, 9.302, 14.637], [7.706, 5.204, 14.482], [9.772, 8.831, 16.41], [1.91, 6.655, 12.254], [8.804, 3.86, 17.736], [0.445, 2.722, 10.944], [8.405, 2.005, 13.988], [8.817, 9.516, 17.932], [1.328, 7.158, 18.292], [3.72, 3.886, 19.67], [7.267, 9.606, 17.144], [3.326, 7.633, 12.033], [3.333, 0.76, 16.952]]}, "run_times": ["melt and quench of 2 cells with the learned potential PET-MAD, 64 runs (167 atoms): 1,915 to 5,042 s each on 4 vCPUs (AMD EPYC, Intel Xeon).", "r²SCAN relaxation, 128 runs (167 atoms): 102 to 1,306 s each on 16 vCPUs (AMD EPYC, Intel Xeon).", "HSE06 single point, 4 runs (167 atoms): 376 to 426 s each on 16 vCPUs (AMD EPYC)."]}